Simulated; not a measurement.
{"formula": "MnSn2SbTe5", "space_group": "Cmc2_1", "property": "electric field gradients and quadrupole couplings", "method": {"name": "r²SCAN+rVV10", "program": "dft", "known_error": "In our tests on 74 crystals, none a known magnet or with a U, 83 quadrupole couplings lay typically 10% from the measured ones, but small ones can be far off, and in four salts with nearly degenerate d orbitals Fe's Mössbauer splittings were mostly 1.6 to 3 times too large."}, "notes": ["The gradients are for atoms at rest. Vzz is the tensor's principal value of largest size. A coupling is the size of eQVzz/h, for the isotope's tabulated quadrupole moment Q (Stone, IAEA, INDC(NDS)-0833, 2021). A site's number counts its element's sites in the structure's order.", "Spin–orbit coupling is left out, which can move the gradients at and beside Sn, Sb and Te. In our tests it moved some heavy elements' by next to nothing, and Bi's in Bi₂Se₃ by over half.", "The gradients are those of the magnetic state, whose order, uneven filling of the orbitals or slight distortion can give a site a gradient or an asymmetry that the structure's symmetry forbids. Where it makes a site's atoms differ, the largest is given. An NQR line leaves out the hyperfine field of that order, which would split it.", "The remaining notes are on the crystal's structure and ground state.", "r²SCAN+rVV10 can choose the wrong magnetic order, or give one to a crystal that really has none."], "caution": "The crystal's structure or ground state is in some doubt; see the notes after the results.", "values": {"sites": {"Mn": {"Vzz_1e21_V_per_m2": -2.03, "asymmetry": 0.43, "isotope": "55Mn", "quadrupole_coupling_size_MHz": 16.2, "highest_NQR_line_MHz": 4.69}, "Sn1": {"Vzz_1e21_V_per_m2": 13.0, "asymmetry": 0.49}, "Sn2": {"Vzz_1e21_V_per_m2": -3.07, "asymmetry": 0.16}, "Sb": {"Vzz_1e21_V_per_m2": -13.9, "asymmetry": 0.05, "Vzz_axis": "at 19° to its shortest bond (to Te)", "isotope": "121Sb", "quadrupole_coupling_size_MHz": 182, "highest_NQR_line_MHz": 54.7}, "Te1": {"Vzz_1e21_V_per_m2": 7.54, "asymmetry": 0.68}, "Te2": {"Vzz_1e21_V_per_m2": 11.0, "asymmetry": 0.6}, "Te3": {"Vzz_1e21_V_per_m2": 8.09, "asymmetry": 0.61}, "Te4": {"Vzz_1e21_V_per_m2": -21.7, "asymmetry": 0.1}, "Te5": {"Vzz_1e21_V_per_m2": 42.0, "asymmetry": 0.18}}}, "structure": {"cell": {"a": 4.241, "b": 19.151, "c": 13.777}, "sites": [["Mn", "4a", 0, 0.0342, 0], ["Sn", "4a", 0, 0.3715, 0.0975], ["Sn", "4a", 0, 0.3886, 0.752], ["Sb", "4a", 0, 0.2835, 0.435], ["Te", "4a", 0, 0.0312, 0.6711], ["Te", "4a", 0, 0.0976, 0.424], ["Te", "4a", 0, 0.1569, 0.096], ["Te", "4a", 0, 0.2344, 0.7872], ["Te", "4a", 0, 0.4272, 0.3895]], "relaxed_in": "r²SCAN+rVV10", "starting_structure": "a calculated one from the Alexandria database"}, "ground_state": {"method": "r²SCAN+rVV10", "program": "dft", "energy_above_hull_meV_per_atom": 77, "magnetic_order": "antiferromagnetic"}, "notes_on_the_results": {"notes": ["Among the atoms of Sb, Vzz lies along 2 different directions.", "By Löwdin's projections, Sb's p orbital along the axis of Vzz holds 0.99 electrons, and the two across it 0.90 each on average. These counts move charge from anions to cations, so they compare only between sites with like neighbours, and to about 0.03 electron. In our tests an imbalance of under 0.2 electron followed the gradient poorly.", "The remaining notes are on the crystal's structure and ground state.", "Calculated moments can open a gap as narrow as this crystal's in one that is really a metal, as r²SCAN's do in TaSe₂, though a real gap may also be wider."]}, "run_times": {"this_property": ["r²SCAN+rVV10 single point with electric field gradients, 2 runs (36 atoms, spin-polarised): 5.0 min (48 k-points) and 6.9 min (96 k-points) on 16 vCPUs (AMD EPYC).", "r²SCAN+rVV10 single point (36 atoms, 96 k-points, spin-polarised): 10 min on 16 vCPUs (AMD EPYC).", "Together these used 5.9 vCPU-hours."]}}